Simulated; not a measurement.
{"formula": "La4Mn2As5", "space_group": "P-3m1", "property": "magnetic ground state among collinear orders", "method": {"name": "r²SCAN+rVV10", "program": "dft", "known_error": "On metals of V to Ni other than oxides and halides in our tests, it told rightly whether a magnet has a net moment or is an antiferromagnet in 82 of 96, made strong magnets' net moments 14% too large on average, and gave moments to 13 of 22 that have no magnetic order. Its competing phases and elements may have used any of our builds. Put on one zero, their energies agreed within 0.13 meV per atom in nine of ten, but about one magnetic run in fifty ended in another state."}, "notes": ["The moments are spins alone, and a site's is that within a sphere whose radius is about 0.4 of its atom's shortest bond.", "Plain r²SCAN's moments in the antiferromagnetic metals that we tested were about right where the measured ones are large, but 1 to 2 μB too high where those are about 2 μB or less. Plain r²SCAN also gives moments, small or large, to many metals that have no magnetic order."], "caution": "Some of these results are doubtful; see the notes after them.", "structure": {"cell": {"a": 4.313, "c": 17.774}, "sites": [["La", "2c", 0, 0, 0.2995], ["La", "2d", "1/3", "2/3", 0.1], ["Mn", "2d", "1/3", "2/3", 0.5484], ["As", "1a", 0, 0, 0], ["As", "2d", "1/3", "2/3", 0.4073], ["As", "2d", "1/3", "2/3", 0.7971]], "relaxed_in": "r²SCAN+rVV10", "starting_structure": "a calculated one from the Open Quantum Materials Database"}, "values": {"magnetic_order": "antiferromagnetic", "kind_of_order_is_decided_in_this_method": true, "net_moment_μB_per_formula_unit": 0.0, "site_moments_μB": {"Mn": [4.0, -4.0]}, "list_of_orders": [{"order": "spins opposed in all of the Mn–Mn pairs at 3.11 Å, all at 5.34 Å and none at 16.11 Å", "energy_meV_per_magnetic_atom": -196}, {"order": "the ground state's order (spins opposed in all of the Mn–Mn pairs at 3.11 Å, all at 5.34 Å and all at 16.11 Å)", "energy_meV_per_magnetic_atom": -196}, {"order": "spins opposed in 2/3 of the Mn–Mn pairs at 3.11 Å, 1/3 at 5.34 Å and 1/3 at 16.11 Å", "energy_meV_per_magnetic_atom": -156}, {"order": "spins opposed in 2/3 of the Mn–Mn pairs at 3.11 Å, none at 5.34 Å and 2/3 at 16.11 Å", "energy_meV_per_magnetic_atom": -155}, {"order": "parallel spins", "energy_meV_per_magnetic_atom": 0}]}, "ground_state": {"method": "r²SCAN+rVV10", "program": "dft", "energy_above_hull_meV_per_atom": 0}, "notes_on_the_results": {"notes": ["By their coarse meshes of k-points, the list's energies can be several meV off.", "Spins are opposed in all of the Mn–Mn pairs at 3.03 Å and in none at 4.31 Å. The spins form alternating (001) layers, 1.7 to 16.1 Å apart.", "This is the lowest state found from nine collinear starts. The list's distances and energies, per Mn, are from rougher runs with fewer k-points, on the structure relaxed from parallel spins. With the two compared states relaxed and with the full k-points, this state lies 226 meV per Mn below parallel spins. The order that is lowest in the list ends 1.0 meV per Mn above this one. The list leaves out further states, from −150 up."]}}